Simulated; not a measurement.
{"formula": "NaNbO3", "space_group": "Pbcm", "property": "an insulator's gap by GW with its levels iterated, and r²SCAN's screening held", "method": {"name": "evGW₀, starting from the crystal as relaxed in r²SCAN", "program": "VASP 6.6.1; our DFT code", "as_run": ["evGW₀, by VASP on top of our DFT code's G₀W₀, on the structure that r²SCAN relaxed in our DFT code, without spin–orbit coupling or phonons. The levels in G are iterated, while the orbitals and the screening stay r²SCAN's."], "by_quantity": ["band gap, least direct gap: evGW₀"], "in_general": "The quasiparticle levels are put back into the Green's function until they reproduce themselves, while the orbitals and the screening stay r²SCAN's. That suits s and p semiconductors, and fails where r²SCAN's bands are poor. Spin–orbit coupling and phonons are left out. On nine simple solids it missed measured gaps, with phonons' effect removed, by 0.1 eV on average and 0.4 at worst. Our DFT code calculates the first step and VASP the further cycles. Our own scripts extrapolate the first step in plane waves and k-points, add the cycles' change, and interpolate onto denser bands."}, "notes": ["evGW₀, by VASP on top of our DFT code's G₀W₀, on the structure that r²SCAN relaxed in our DFT code, without spin–orbit coupling or phonons. The levels in G are iterated, while the orbitals and the screening stay r²SCAN's."], "values": {"band_gap_by_evGW₀_in_eV": 4.43, "least_direct_gap_by_evGW₀_in_eV": 4.43}, "structure": {"cell": {"a": 5.503, "b": 5.579, "c": 15.452}, "sites": [["Na", "4c", 0.2582, 0.25, 0], ["Na", "4d", 0.2598, 0.2034, 0.25], ["Nb", "8e", 0.2438, 0.724, 0.1252], ["O", "4c", 0.6827, 0.25, 0], ["O", "4d", 0.1812, 0.7752, 0.25], ["O", "8e", 0.0411, 0.0449, 0.1079], ["O", "8e", 0.4579, 0.0337, 0.6428]], "relaxed_in": "r²SCAN", "starting_structure": "a measured one from the Crystallography Open Database"}, "notes_on_the_results": {"notes": ["Band gap by evGW₀: 4.43 eV, direct, at Γ. Other k-points, in another valley or along a flat band, lie so near an edge in energy that whether the gap is direct is too close to tell. Taken at face value, the valence band is 0.01 eV lower at the zone-boundary point k = (0.5, 0.5, 0) than at Γ, and the conduction band is 0.04 eV higher at a point near k = (0.17, 0.2, 0) than at Γ. Here k is in the reciprocal axes of the conventional cell.", "Between the two edge states r²SCAN gives a gap of 2.92 eV, one step of GW from it gives 4.19 and evGW₀ gives 4.43.", "One step keeps only the share Z of the correction, 0.74 at the top and 0.79 at the bottom, and iterating the levels restores part of the rest.", "Convergence: the first step is our DFT code's, extrapolated in its k-mesh and basis, with a remainder that is fitted to higher cutoffs in small cells. What the cycles add to it is VASP's, on 4 k-points with the screening cut off at 100 eV. The numerical error is about ±0.10 eV, its largest part from the first step's extrapolations."], "on_the_method": {"caveats": ["The numerical error is about ±0.10 eV, its largest part from the first step's extrapolations."], "uncertainty_of_the_calculation": {"band gap": "0.1 eV"}}}, "run_times": {"this_calculation": ["Our DFT code, G₀W₀@r²SCAN quasiparticle energies with their ground state, 3 runs (40 atoms): from 66 s (2 k-points, 1,237 bands, 100 eV screening cutoff) to 99 s (4 k-points, 1,237 bands, 100 eV screening cutoff) on 4 vCPUs, summing to 4.4 min.", "Our DFT code, G₀W₀@r²SCAN quasiparticle energies with their ground state, 2 runs (40 atoms): 2.4 min (16 k-points, 1,237 bands, 100 eV screening cutoff) and 3.5 min (2 k-points, 4,677 bands, 260 eV screening cutoff) on 60 vCPUs.", "Our DFT code, G₀W₀@r²SCAN quasiparticle energies with their ground state (40 atoms, 2 k-points, 2,443 bands, 165 eV screening cutoff): 47 s on 16 vCPUs (AMD EPYC).", "Our DFT code, r²SCAN single point with band energies (40 atoms, 18 k-points, bands at 6 k-points): 18 s on 4 vCPUs (AMD EPYC)."]}}